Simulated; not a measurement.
{"series": "A molecule breaks one of a surface atom's bonds (the proton's relay: none; the surface: β-Si₃N₄(0001) with 6.0 NH₂ and 6.0 NH per nm²; the site: 1; the bond: to NH₂; the atom's end groups: (NH₂); the atom's bonds to the solid: 3; the reacting element: Ge)", "what_changes": "the etchant", "about": "These values are gathered from the members' own records, and the series may have further members that aren't given here. A pair of members is compared in the methods that have both. The methods disagree on it if two put it in opposite orders, each by more than any stated margin, and it's otherwise too close to tell if one is within that margin. Signs are counted likewise. A percentage is null where the mean size is within the margin. Agreement between methods doesn't show that they're right.", "quantities": [{"quantity": "the adsorption energy, in eV", "methods_and_checks": ["Plane-wave PAW DFT on slabs in VASP 6.6.1, with no zero-point terms. A learned potential proposed the structures, r²SCAN+rVV10 converged them, and any other method is a single point on those. Where 17 saddles from the same search were set against experiments, mostly for small molecules on silicon and metals, r²SCAN+rVV10's energy from the gas was off by 0.38 eV on average (70% of their mean size), and too low in 16. Against seven measured activation energies of eliminations from silanes, halodisilanes and germanes in the gas, r²SCAN+rVV10 with zero-point terms was off by 0.18 eV on average (8%), and missed our mark on the changes between like reactions (0.28 eV off, or about 100% of their mean size). On those molecules ωB97M-V (7%) and CCSD(T) (5%) met our marks. The highest step of one atom's removal didn't predict the measured activation energies of eight whole etches of Si and SiO₂, and missed our mark. Three of those, all by halogens or their atoms, had a stage for which no path to a stable product was found, and the other five were off by 0.8 eV on average (about 80%). These checks, and any counts of repeated searches, are from calculations in our DFT code, another code. The quickest 26 of 28 steps that were searched afresh in both codes had the same sort of outcome, though in one a search found only a part of the path. Their r²SCAN+rVV10 barriers and other energies differed by a mean 0.018 eV (under 2%), and by at most 0.05 eV but for two reaction energies (0.13 and 0.28 eV), whose searches probably found different products. The other 2 weren't compared. RPBE has no dispersion term, so can put a state that dispersion binds, as it does a large adsorbed molecule, far too high. The methods' agreement is therefore also counted without it. A value “on a cluster” is a hybrid's on the slab, corrected to the named method on a cluster that is cut from it, and so isn't independent of that hybrid's."], "members": [{"member": "HCl", "note": "Its own record lists a doubt. Its path starts with one bond already parted, for which no saddle was located. In its adsorbed complex a proton is shared or has passed to a base.", "r²SCAN+rVV10": -1.12, "CCSD(T) on a cluster": -0.9, "HSE06-D3(BJ)": -1.11, "rev-vdW-DF2": -1.01, "RPBE": -0.52, "ωB97M-V on a cluster": -0.99}, {"member": "HF", "note": "Its own record lists a doubt. Its path starts with one bond already parted, for which no saddle was located.", "r²SCAN+rVV10": -0.81, "CCSD(T) on a cluster": -0.63, "HSE06-D3(BJ)": -0.74, "rev-vdW-DF2": -0.75, "RPBE": -0.52, "ωB97M-V on a cluster": -0.67}], "agreement": {"margin": 0.03, "all methods but CCSD(T) on a cluster and RPBE and ωB97M-V on a cluster": {"on_each_member's_sign": {"agree": 2, "disagree": 0}, "on_each_pair's_order": {"agree": 1, "disagree": 0}}, "all methods": {"on_each_member's_sign": {"agree": 2, "disagree": 0}, "on_each_pair's_order": {"agree": 0, "disagree": 0, "too_close_to_tell": 1}}, "HSE06-D3(BJ) against r²SCAN+rVV10": {"on_each_member's_sign": {"agree": 2, "disagree": 0}, "on_each_pair's_order": {"agree": 1, "disagree": 0}, "mean_difference": 0.04, "mean_absolute_difference_as_percent_of_the_mean_size": 4.1, "mean_absolute_difference_in_changes_between_members_as_percent_of_their_mean_size": 19.4}, "rev-vdW-DF2 against r²SCAN+rVV10": {"on_each_member's_sign": {"agree": 2, "disagree": 0}, "on_each_pair's_order": {"agree": 1, "disagree": 0}, "mean_difference": 0.085, "mean_absolute_difference_as_percent_of_the_mean_size": 8.8, "mean_absolute_difference_in_changes_between_members_as_percent_of_their_mean_size": 16.1}, "CCSD(T) on a cluster against r²SCAN+rVV10": {"on_each_member's_sign": {"agree": 2, "disagree": 0}, "on_each_pair's_order": {"agree": 1, "disagree": 0}, "mean_difference": 0.2, "mean_absolute_difference_as_percent_of_the_mean_size": 20.7, "mean_absolute_difference_in_changes_between_members_as_percent_of_their_mean_size": 12.9}, "RPBE against r²SCAN+rVV10": {"on_each_member's_sign": {"agree": 2, "disagree": 0}, "on_each_pair's_order": {"agree": 0, "disagree": 0, "too_close_to_tell": 1}, "mean_difference": 0.445, "mean_absolute_difference_as_percent_of_the_mean_size": 46.1, "mean_absolute_difference_in_changes_between_members_as_percent_of_their_mean_size": 100.0}, "ωB97M-V on a cluster against r²SCAN+rVV10": {"on_each_member's_sign": {"agree": 2, "disagree": 0}, "on_each_pair's_order": {"agree": 1, "disagree": 0}, "mean_difference": 0.135, "mean_absolute_difference_as_percent_of_the_mean_size": 14.0, "mean_absolute_difference_in_changes_between_members_as_percent_of_their_mean_size": 3.2}}}, {"quantity": "the reaction energy, in eV", "methods_and_checks": ["Plane-wave PAW DFT on slabs in VASP 6.6.1, with no zero-point terms. A learned potential proposed the structures, r²SCAN+rVV10 converged them, and any other method is a single point on those. Where 17 saddles from the same search were set against experiments, mostly for small molecules on silicon and metals, r²SCAN+rVV10's energy from the gas was off by 0.38 eV on average (70% of their mean size), and too low in 16. Against seven measured activation energies of eliminations from silanes, halodisilanes and germanes in the gas, r²SCAN+rVV10 with zero-point terms was off by 0.18 eV on average (8%), and missed our mark on the changes between like reactions (0.28 eV off, or about 100% of their mean size). On those molecules ωB97M-V (7%) and CCSD(T) (5%) met our marks. The highest step of one atom's removal didn't predict the measured activation energies of eight whole etches of Si and SiO₂, and missed our mark. Three of those, all by halogens or their atoms, had a stage for which no path to a stable product was found, and the other five were off by 0.8 eV on average (about 80%). These checks, and any counts of repeated searches, are from calculations in our DFT code, another code. The quickest 26 of 28 steps that were searched afresh in both codes had the same sort of outcome, though in one a search found only a part of the path. Their r²SCAN+rVV10 barriers and other energies differed by a mean 0.018 eV (under 2%), and by at most 0.05 eV but for two reaction energies (0.13 and 0.28 eV), whose searches probably found different products. The other 2 weren't compared. RPBE has no dispersion term, so can put a state that dispersion binds, as it does a large adsorbed molecule, far too high. The methods' agreement is therefore also counted without it. A value “on a cluster” is a hybrid's on the slab, corrected to the named method on a cluster that is cut from it, and so isn't independent of that hybrid's."], "members": [{"member": "HCl", "note": "Its own record lists a doubt. In its adsorbed complex a proton is shared or has passed to a base.", "r²SCAN+rVV10": -0.67, "CCSD(T) on a cluster": -0.6, "HSE06-D3(BJ)": -0.69, "rev-vdW-DF2": -0.65, "RPBE": -0.69, "ωB97M-V on a cluster": -0.65}, {"member": "HF", "note": "Its own record lists a doubt.", "r²SCAN+rVV10": -0.65, "CCSD(T) on a cluster": -0.52, "HSE06-D3(BJ)": -0.53, "rev-vdW-DF2": -0.59, "RPBE": -0.8, "ωB97M-V on a cluster": -0.57}], "agreement": {"margin": 0.03, "all methods but CCSD(T) on a cluster and RPBE and ωB97M-V on a cluster": {"on_each_member's_sign": {"agree": 2, "disagree": 0}, "on_each_pair's_order": {"agree": 0, "disagree": 0, "too_close_to_tell": 1}}, "all methods": {"on_each_member's_sign": {"agree": 2, "disagree": 0}, "on_each_pair's_order": {"agree": 0, "disagree": 1}}, "HSE06-D3(BJ) against r²SCAN+rVV10": {"on_each_member's_sign": {"agree": 2, "disagree": 0}, "on_each_pair's_order": {"agree": 0, "disagree": 0, "too_close_to_tell": 1}, "mean_difference": 0.05, "mean_absolute_difference_as_percent_of_the_mean_size": 10.6, "mean_absolute_difference_in_changes_between_members_as_percent_of_their_mean_size": null}, "rev-vdW-DF2 against r²SCAN+rVV10": {"on_each_member's_sign": {"agree": 2, "disagree": 0}, "on_each_pair's_order": {"agree": 0, "disagree": 0, "too_close_to_tell": 1}, "mean_difference": 0.04, "mean_absolute_difference_as_percent_of_the_mean_size": 6.1, "mean_absolute_difference_in_changes_between_members_as_percent_of_their_mean_size": null}, "CCSD(T) on a cluster against r²SCAN+rVV10": {"on_each_member's_sign": {"agree": 2, "disagree": 0}, "on_each_pair's_order": {"agree": 0, "disagree": 0, "too_close_to_tell": 1}, "mean_difference": 0.1, "mean_absolute_difference_as_percent_of_the_mean_size": 15.2, "mean_absolute_difference_in_changes_between_members_as_percent_of_their_mean_size": null}, "RPBE against r²SCAN+rVV10": {"on_each_member's_sign": {"agree": 2, "disagree": 0}, "on_each_pair's_order": {"agree": 0, "disagree": 0, "too_close_to_tell": 1}, "mean_difference": -0.085, "mean_absolute_difference_as_percent_of_the_mean_size": 12.9, "mean_absolute_difference_in_changes_between_members_as_percent_of_their_mean_size": null}, "ωB97M-V on a cluster against r²SCAN+rVV10": {"on_each_member's_sign": {"agree": 2, "disagree": 0}, "on_each_pair's_order": {"agree": 0, "disagree": 0, "too_close_to_tell": 1}, "mean_difference": 0.05, "mean_absolute_difference_as_percent_of_the_mean_size": 7.6, "mean_absolute_difference_in_changes_between_members_as_percent_of_their_mean_size": null}}}]}